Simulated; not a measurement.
{"formula": "IrSb3", "space_group": "Im-3", "property": "relaxed structure and ground state", "method": {"name": "rVV10", "program": "VASP 6.6.1", "in_general": "The crystal is relaxed with density functional theory in VASP, a plane-wave PAW code, using rVV10, a nonlocal van der Waals functional, with spin. DFT starts from a learned potential's guess (PET-MAD or PET-OMat) where that lies near the starting structure, and from the starting structure too where the guess goes far. A few collinear magnetic orders are tried wherever a moment survives, and the relaxation keeps the starting symmetry unless such an order lowers it. All this is at 0 K, for perfectly ordered crystals, without zero-point energy, spin–orbit coupling or a Hubbard U. VASP gives the energies, forces and stresses, and our own optimiser moves the atoms and the cell, with the stress corrected for the finite cutoff."}, "values": {"volume_Å3_per_atom": 26.8, "density_g_per_cm3": 8.64, "formation_energy_eV_per_atom": -0.258, "band_gap_eV": 0.0, "magnetic_order": "none"}, "structure": {"cell": {"a": 9.501}, "sites": [["Ir", "8c", 0.25, 0.25, 0.25], ["Sb", "24g", 0, 0.1532, 0.3397]], "relaxed_in": "rVV10", "starting_structure": "a measured one from the Crystallography Open Database", "before_relaxation": {"space_group": "Im-3", "cell": {"a": 9.249}, "sites": [["Ir", "8c", 0.25, 0.25, 0.25], ["Sb", "24g", 0, 0.157, 0.343]]}}, "measured": ["Measured at an unlisted temperature: a = 9.249 Å (Kjekshus and Pedersen, Acta Crystallographica 14, 1065, 1961; COD 2310426). The relaxed volume is 8.4% larger. In the measured cell, the relaxed fractional coordinates put every atom within 0.05 Å of its measured place."], "notes_on_the_results": {"notes": ["Relaxed IrSb₃: space group Im-3, 16 atoms in the primitive cell, 26.80 Å³ per atom, 8.64 g/cm³", "Neighbours: Ir has 6 Sb at 2.69 Å [octahedron, angles 85 to 95°]. Sb has 2 Ir at 2.69 Å and 2 Sb at 2.91 and 3.05 Å.", "Formation energy: −0.258 eV per atom, from fcc Ir (space group Fm-3m) and rhombohedral Sb (space group R-3m).", "Magnetism: no moments survive from a start with parallel spins.", "Band gap (rVV10): none, or under 0.05 eV, as the valence and conduction bands touch or nearly do. The density of states at the Fermi level, averaged over about 0.1 eV, is under 0.02 per eV per atom."]}, "run_times": {"this_calculation": ["VASP, rVV10 single point, 2 runs (16 atoms): 99 s (3×3×3 k-mesh, spin-polarised, light settings) and 1.7 min (5×5×5 k-mesh) on 32 vCPUs.", "The learned potential PET-OMat, finite-difference Hessian to precondition DFT's relaxation (16 atoms): 11 s on 4 vCPUs (AMD EPYC).", "VASP, rVV10 relaxation (16 atoms, 4×4×4 k-mesh, 3 steps): 4.0 min on 32 vCPUs (AMD EPYC).", "VASP, rVV10 single point with band energies (16 atoms, 5×5×5 k-mesh, bands at 75 k-points): 4.3 min on 32 vCPUs (AMD EPYC).", "Together these used 6.3 vCPU-hours."]}}